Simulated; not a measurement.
{"film": "amorphous Ga–Zn oxide (Ga:Zn = 1:1)", "defect": "one added H", "method": "Plane-wave PAW DFT in VASP 6.6.1, with the potentials In_d, Ga_d_GW, Zn, O and H, at 450 eV, in a periodic amorphous cell of about 72 metal atoms, made self-consistent at the one k-point (¼, ¼, ¼). Each run begins with a rough one in PBEsol, which in a charged cell gives a BRMIX warning, as it starts from neutral atoms. Every run is a single point at a structure that r²SCAN relaxed in our DFT code, in a cell that a learned potential had quenched. A defect's structure is a minimum from a search about one site. It needn't be the lowest there, nor its charge the stable one. The cell has one defect for about 100 O, and a uniform background cancels any charge. Its O are matched to the perfect film's by the least movement, which also names any vacant site, and a distance from the defect is from the nearest of that site and its H. r²SCAN and LAK are meta-GGAs, and HSE06 is a screened hybrid. A quadrupole coupling, as NMR sees it, is C_Q = eQV_zz/h, where V_zz is the largest principal value in size of the electric field gradient at the nucleus, with the atoms at rest and no spin. η is that tensor's asymmetry, from 0 to 1, and near 1 the sign of C_Q means little. Q is 2.85783 for ²H, −25.58 for ¹⁷O, 772 for ¹¹⁵In, 107 for ⁷¹Ga and 122 for ⁶⁷Zn, in mb (Pyykkö, Mol. Phys. 116, 1328, 2018), the last good to 8%. The cores are frozen, so their polarisation is left out. The atoms described are any H, any hydroxyl's O, the nearest metal to any H on metal and, where electrons are trapped, the nearby metal or pair of metals whose spheres gain most s electrons in r²SCAN. Beside an H, those must also match the metals that hold the electrons in our DFT code. If that leaves no O or no metal, the most changed one is added, which is that within 4 Å whose 1s level the defect moves most, up or down. In, Ga and Zn count as bonded to O within 2.65, 2.35 and 2.5 Å, and to H within 2.45, 2.2 and 2.25, and H to O within 1.3.", "film's_making": "The film is modelled by 8 cubic, periodic and stoichiometric cells of 162 atoms, with no surface and no hydrogen of their own. A learned potential cooled each from a melt, at 10 K/ps from 1,900 to 700 K, at no pressure. r²SCAN relaxed the cells to zero pressure, though a cube keeps a shear stress of about 1 GPa, and aged them: it put a vacancy (neutral, and +2) or a proton at each O, or a hydride beside each metal atom, relaxed, undid that and relaxed again, and kept any form that was over 0.04 eV lower with no O–O or metal–metal bond. A wider search can still find lower ones. A sputtered or ALD film isn't made so, and its structure may differ.", "known_errors": "Against PySCF's r²SCAN with all electrons in 11 small molecules, the gradients at In, Ga and Zn were on average 10 to 12% too small with the usual potentials, and 2 to 4% with semicore ones, which free the next s and p shells. With either they were about 4% too small at O, and 3% too large at H. In four cells of amorphous InGaZnO₄, semicore potentials raised In's by 10%, Ga's by 9% and Zn's by 4%. No value here is corrected for that. In five defects' cells with the usual potentials, a cutoff of 600 eV or four k-points moved an element's in r²SCAN by under 1% on average. No larger cell was tried, and no second code has repeated a film.", "lab_check": "Against seven measured couplings of Zn, Ga and O in crystalline oxides and hydroxides, r²SCAN's median miss was 20%, which misses our bar of 15%, LAK's 20% and HSE06's 18%. r²SCAN's were 20 to 26% too small at three Ga, 43% at the one Zn, and up to 17% too large at three O. With semicore potentials, which we tried afterwards, its median miss was 18%. We found none at In or H, or in a film.", "series": "Quadrupole couplings: added H atoms in amorphous Ga–Zn oxide (Ga:Zn = 1:1)", "cell": {"name": "cell 5, site 79", "atoms_with_no_defect": "Ga36 Zn36 O90", "side_Å": 12.7, "film's_density_g/cm³": 5.17}, "charge": "−1", "hydrogen_is": "a hydroxyl", "atoms_within_4_Å_of_the_defect_or_described_below,_by_their_numbers_in_this_cell,_xyz_in_Å": "H 162: 0.00 0.00 0.00; O 87: 0.93 0.26 0.19; O 84: -1.60 -0.05 0.17; Zn 64: 0.53 1.90 1.01; Zn 57: 1.85 -0.81 -1.21; Ga 16: -1.36 -0.79 1.88; O 149: 1.11 -2.52 -0.71; O 79: 0.83 2.04 -1.96; O 72: 0.37 -0.95 2.77; Ga 32: -1.04 2.14 -1.82; Ga 22: -2.67 -0.70 -1.18; Ga 20: -0.67 -2.94 -0.60; O 145: -1.43 2.76 -0.12; O 147: -1.23 -2.61 1.14; O 143: -1.64 -2.04 -1.89; Zn 67: -2.81 1.53 0.69; O 86: -2.26 0.79 -2.32; O 78: -2.17 0.93 2.41; O 82: 1.27 -0.64 -3.06; Ga 9: 2.27 -0.60 2.89; O 94: 1.75 3.28 0.46; O 146: 0.23 2.61 2.75; O 114: 3.71 -0.34 -0.77; Ga 15: 1.59 1.12 -3.43; Zn 38: 0.34 -3.01 2.57; Ga 1: 4.13 0.15 1.25", "about_this_form": ["Its H is bonded as at charge +1, and metals nearby trap the two further electrons. Except in Ga-rich films with no In, such forms nearly always lie over their site's form at +1 in HSE06, even with the Fermi level at the conduction edge.", "The film doesn't go back once this defect is undone, so its changes include a lasting rearrangement."], "nuclei": [{"nucleus": "²H of atom 162", "is": "a hydroxyl's H", "neighbours_(and_how_many_O_each_metal_has)": "nearest O at 0.986 and 1.61 Å; its O has Zn at 1.88 Å (4 O), Zn at 1.98 Å (4 O)", "C_Q_MHz": {"r²SCAN": 0.219, "LAK": 0.217, "HSE06": 0.22}, "η": {"r²SCAN": 0.1, "LAK": 0.1, "HSE06": 0.09}}, {"nucleus": "¹⁷O of atom 87", "is": "a hydroxyl's O", "neighbours_(and_how_many_O_each_metal_has)": "Zn at 1.88 Å (4 O), Zn at 1.98 Å (4 O); H at 0.986 Å", "from_the_defect_Å": 0.99, "in_the_perfect_film": "Ga at 1.79 Å (4 O), Ga at 1.92 Å (5 O), Zn at 2.01 Å (4 O)", "moved_from_there_Å": 2.64, "in_the_perfect_film_in_r²SCAN": {"C_Q_MHz": 4.59, "η": 0.61}, "C_Q_MHz": {"r²SCAN": 6.77, "LAK": 6.66, "HSE06": 6.86}, "η": {"r²SCAN": 0.28, "LAK": 0.39, "HSE06": 0.29}}, {"nucleus": "⁷¹Ga of atom 1", "is": "a metal with a share of the trapped electrons", "neighbours": "O at 1.87, 1.92 and 2.12 Å; nearest metal Ga at 2.59 Å", "from_the_defect_Å": 4.32, "in_the_perfect_film": "O at 1.79, 1.83, 1.86 and 1.98 Å; nearest metal Ga at 3.06 Å", "moved_from_there_Å": 0.75, "s_electrons_gained_in_r²SCAN": 0.11, "in_the_perfect_film_in_r²SCAN": {"C_Q_MHz": -25.6, "η": 0.8}, "C_Q_MHz": {"r²SCAN": -33.5, "LAK": -34.8, "HSE06": -34.7}, "η": {"r²SCAN": 0.88, "LAK": 0.86, "HSE06": 0.88}}, {"nucleus": "⁷¹Ga of atom 9", "is": "a metal with a share of the trapped electrons", "neighbours": "O at 1.85, 1.87 and 1.94 Å; nearest metal Ga at 2.59 Å", "from_the_defect_Å": 3.73, "in_the_perfect_film": "O at 1.85, 1.85, 1.89, 1.92 and 2.18 Å; nearest metal Zn at 2.85 Å", "moved_from_there_Å": 0.46, "s_electrons_gained_in_r²SCAN": 0.08, "in_the_perfect_film_in_r²SCAN": {"C_Q_MHz": -17.2, "η": 0.46}, "C_Q_MHz": {"r²SCAN": 13.5, "LAK": 14.3, "HSE06": 14.3}, "η": {"r²SCAN": 0.87, "LAK": 0.96, "HSE06": 0.88}}], "other_atoms_within_4_Å": {"columns": "the atom (and its neighbours), its distance from the defect in Å, C_Q in MHz in the perfect film in r²SCAN, the same here in r²SCAN, LAK and HSE06, and η here in r²SCAN", "rows": ["O 84 (Ga2Zn) 1.61 -2.99 -3.79 -3.61 -3.92 0.18", "Zn 64 (4 O) 2.22 32.4 38.0 38.5 38.7 0.66", "Zn 57 (4 O) 2.36 13.4 13.7 14.0 14.0 0.46", "Ga 16 (5 O) 2.46 -15.0 24.0 24.1 24.7 0.59", "O 149 (Ga2Zn) 2.84 5.30 5.66 5.24 5.88 0.42", "O 79 (Ga3) 2.94 5.87 6.17 5.95 6.27 0.26", "O 72 (Ga3Zn, was Ga2Zn) 2.95 5.06 -3.03 -2.88 -3.17 0.21", "Ga 32 (4 O) 3.00 10.9 14.1 14.0 14.6 0.47", "Ga 22 (4 O) 3.00 16.9 16.9 16.8 17.8 0.84", "Ga 20 (4 O) 3.07 -8.0 -5.2 -5.1 -5.3 0.70", "O 145 (Ga2Zn2, was Ga2Zn) 3.11 4.75 -3.16 -2.98 -3.33 0.48", "O 147 (Ga2Zn2) 3.11 -2.43 -2.92 -2.77 -3.05 0.90", "O 143 (Ga2Zn) 3.23 4.33 4.73 4.41 4.91 0.53", "Zn 67 (4 O) 3.28 26.1 25.7 26.1 26.1 0.80", "O 86 (Ga3) 3.33 5.17 5.48 5.10 5.70 0.39", "O 78 (Ga2Zn) 3.38 4.33 4.36 4.09 4.51 0.07", "O 82 (GaZn2) 3.38 5.27 4.94 4.50 5.16 0.56", "O 94 (Ga2Zn2) 3.75 2.60 -1.98 -1.93 2.00 0.97", "O 146 (GaZn2) 3.80 4.70 5.49 5.14 5.65 0.11", "O 114 (Ga2Zn2, was GaZn2) 3.81 5.03 -1.97 -1.89 -2.04 0.38", "Ga 15 (4 O) 3.94 -9.1 9.8 9.8 10.4 0.47", "Zn 38 (5 O, was 4 O) 3.97 7.0 16.6 16.9 17.0 0.63"]}, "run_times": ["r²SCAN ground state, with core levels and field gradients, in VASP, 2 runs (162 to 163 atoms): 339 to 818 s each on 16 vCPUs (AMD EPYC).", "LAK ground state, with core levels and field gradients, in VASP (163 atoms): 473 s on 16 vCPUs (Intel Xeon).", "HSE06 ground state, with core levels and field gradients, in VASP (163 atoms): 3,113 s on 16 vCPUs (Intel Xeon)."]}